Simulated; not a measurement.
{"formula": "Ca2PdPt", "space_group": "Fm-3m", "property": "plasma frequency and Fermi velocity", "method": {"name": "r²SCAN", "program": "The DFT code and BoltzTraP2 26.3.1", "known_error": "In our tests on 28 metals, its plasma frequencies missed the measured ones by 13% in the median and were mostly too high, most of all in the magnets Fe and FeSn, at 1.7 and 2.6 times the measured."}, "notes": ["BoltzTraP2 interpolated the bands from 104 irreducible k-points. The sums over the Fermi surface are at 300 K, without spin–orbit coupling. The plasma frequency is Drude's, unscreened. All electrons are taken to have one mean free path λ, which isn't calculated. Correlations that make electrons heavier are left out."], "values": {"plasma_frequency_eV": 3.54, "rms_fermi_velocity_1e5_m_per_s": 7.06, "resistivity_times_mean_free_path_1e-16_ohm_m2": 29.3}, "structure": {"cell": {"a": 6.953}, "sites": [["Ca", "8c", 0.25, 0.25, 0.25], ["Pd", "4a", 0, 0, 0], ["Pt", "4b", 0.5, 0.5, 0.5]], "relaxed_in": "r²SCAN", "starting_structure": "a calculated one from the Alexandria database"}, "ground_state": {"method": "r²SCAN", "program": "dft", "energy_above_hull_meV_per_atom": 18, "magnetic_order": "none"}, "notes_on_the_results": {"notes": ["On their own k-mesh, these sums have 0.20 states per eV and atom at the Fermi level."]}, "run_times": {"this_property": ["r²SCAN single point with band energies, 3 runs (4 atoms, 8×8×8 k-mesh): from 7 s (bands at 45 k-points) to 8 s (bands at 320 k-points) on 4 vCPUs (AMD EPYC), summing to 23 s.", "BoltzTraP2, band interpolation and Boltzmann transport, 2 runs (4 atoms, 3 bands): 7 s (104 irreducible k-points) and 8 s (45 irreducible k-points) on 4 vCPUs (AMD EPYC).", "Together these used 2.5 vCPU-minutes."]}}